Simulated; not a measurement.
{"formula": "PbSnS3", "space_group": "Pnma", "property": "spin–orbit splittings at the band edges", "method": {"name": "r²SCAN with spin–orbit coupling", "program": "dft", "known_error": "In our tests on 11 semiconductors with no atom heavier than tellurium, r²SCAN's split-off energies were typically 5% under the measured ones (in Carrier and Wei, arXiv:cond-mat/0403409), while its gaps are usually too narrow, and its spin splittings have had only one test against measurement (Sakano et al., arXiv:1205.3005)."}, "notes": ["The bands, and so the gap, were made self-consistent with spin–orbit coupling, with no atom moved.", "The crystal has an inversion, which with time reversal keeps every level twofold, so no band's spins are split.", "Coordinates of k are in the reciprocal axes of the conventional cell."], "caution": "The crystal's structure or ground state is in some doubt; see the notes after the results.", "values": {"r²SCAN_gap_without_the_coupling_eV": 1.22, "r²SCAN_gap_with_the_coupling_eV": 1.19, "valence_top_at": "near k = (0.15, 0, 0)", "conduction_bottom_at": "near k = (0, 0, 0.46)", "valence_spin_splitting_meV": 0, "valence_spin_splitting_coefficient_α_eV_Å": 0, "conduction_spin_splitting_meV": 0, "conduction_spin_splitting_coefficient_α_eV_Å": 0}, "measured": ["Measured: band gap 1.05 eV (orthorhombic)."], "structure": {"cell": {"a": 8.783, "b": 3.811, "c": 14.06}, "sites": [["Pb", "4c", -0.0054, 0.25, 0.1729], ["Sn", "4c", 0.1683, 0.25, 0.552], ["S", "4c", 0.0181, 0.25, 0.3947], ["S", "4c", 0.1598, 0.25, 0.9928], ["S", "4c", 0.2852, 0.25, 0.7132]], "relaxed_in": "r²SCAN+rVV10", "starting_structure": "a calculated one from the Materials Project"}, "ground_state": {"method": "r²SCAN+rVV10", "program": "dft", "energy_above_hull_meV_per_atom": 0, "magnetic_order": "none"}, "notes_on_the_results": {"notes": ["Without the coupling, neither edge is a threefold level that lies clear of the other bands, so no split-off energy is given.", "The remaining notes are on the crystal's structure and ground state.", "Learned potentials relaxed some other structures of this formula and put them higher, and DFT didn't calculate them, so one may still be lower.", "Spin–orbit coupling narrows the gap in r²SCAN+rVV10 little, if at all. In our tests on such compounds of Pb, Bi or Po, that gap was typically 20 to 30% narrower than HSE06's, which may itself be too wide."]}, "run_times": {"this_property": ["r²SCAN single point, 2 runs (20 atoms): 19 s (20 k-points) and 36 s (84 k-points) on 4 vCPUs (AMD EPYC).", "r²SCAN single point with band energies, 3 runs (20 atoms, 20 k-points): from 9 s (bands at 30 k-points) to 20 s (bands at 92 k-points) on 16 vCPUs (AMD EPYC), summing to 40 s.", "r²SCAN single point with band energies (20 atoms, 20 k-points, bands at 18 k-points): 19 s on 4 vCPUs (AMD EPYC).", "r²SCAN+SOC single point with band energies (20 atoms, 20 k-points, with a search for the band edges over many further k-points): 22 s on 16 vCPUs (AMD EPYC).", "Together these used 21 vCPU-minutes."]}}